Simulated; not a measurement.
{"formula": "NbMnCo4", "space_group": "F-43m", "property": "phonon-limited electrical resistivity", "method": {"name": "Harmonic phonons and their coupling to each spin's electrons by linear response in PBEsol, without spin–orbit coupling, and then the Boltzmann equation with the spins held in the ground state's order, whose result our own script scales to the converged plasma energies", "program": "dft", "known_error": "It leaves out magnons and disorder of the spins, and in our tests it gave 0.24 to 0.79 times the measured resistivities of seven magnets that are ordered at 300 K, and Fe's current a polarisation of 21%, against 77% measured in a film (arXiv:2412.20531)."}, "notes": ["Its metals are perfectly ordered here, and a real alloy of them may not be. The resistivity is the ordered model's. Scattering by disorder is left out, and can far outweigh the phonons', so the disordered alloy's may be many times higher.", "The mesh of phonons stands for a supercell 11 Å wide.", "The current is shared between the spins by Ziman's formula, as if only phonons scattered, and no collision flipped a spin.", "Magnons and disorder of the spins are left out. They add to the resistivity and mix the two spins' currents, the more so the nearer the ordering temperature is, which isn't calculated here.", "A magnet's phonons are interpolated plainly, with no correction from the mesh for the Fermi surface, which can put λ a fifth or more off.", "These numbers are for spins that are held in order, which can itself make directions differ. If the real crystal orders only below 300 K, or not at all, then at 300 K its current isn't polarised, and any disordered moments may scatter more than the phonons do.", "It's in PBEsol since we don't run r²SCAN's linear response on magnets.", "The remaining notes are on the crystal's structure and ground state.", "r²SCAN puts the magnetic metals Cr, Fe and Co too low in energy beside many of their compounds, so one that has been made can seem unstable, most of all where that element is among its competing phases.", "r²SCAN can give a metal moments that are too large, or that the real one lacks, and can choose the wrong order."], "caution": "Some of these results are doubtful; see the notes after them.", "structure": {"cell": {"a": 6.674}, "sites": [["Nb", "4a", 0, 0, 0], ["Mn", "4c", 0.25, 0.25, 0.25], ["Co", "16e", 0.6244, 0.6244, 0.6244]], "relaxed_in": "r²SCAN", "starting_structure": "a calculated one from the Open Quantum Materials Database"}, "values": {"resistivity_300K_microohm_cm": 38, "current_weighted_mean_free_path_300K_nm": 5.2, "currents_spin_polarisation_towards_the_majority_percent": 62, "carriers_by_spin": {"majority": {"plasma_energy_eV": 2.3, "states_at_fermi_level_per_eV_per_atom": 0.31, "electron_phonon_coupling_lambda": 0.21, "transport_electron_phonon_coupling": 0.22}, "minority": {"plasma_energy_eV": 2.0, "states_at_fermi_level_per_eV_per_atom": 0.92, "electron_phonon_coupling_lambda": 0.68, "transport_electron_phonon_coupling": 0.7}}}, "ground_state": {"method": "r²SCAN", "program": "dft", "energy_above_hull_meV_per_atom": 21, "magnetic_order": "ferrimagnetic"}, "notes_on_the_results": {"notes": ["The values aren't for the structure given, but for the one to which it relaxes again in PBEsol, where its volume is 4.8% smaller. The moments within its atoms' spheres are 30% below the ground state's, and its net moment is 7.13 μB per formula unit, against the ground state's 9.29.", "Any mean free path isn't scaled to the converged plasma energies, and its convergence wasn't checked. With an eighth of the points on the mesh for the Fermi surface, the resistivity differs by 1%. For any spin that carries much of the current, the full mesh's density of states is within 3% of the converged one. The phonons' own mesh wasn't refined. At q = (0.5, 0.5, 0.5) in the reciprocal axes of the cell that is given, where a distortion would double the primitive cell, the phonons are merely interpolated, so an instability there could be missed."]}, "run_times": {"this_property": ["PBEsol single point, 2 runs (6 atoms, spin-polarised): 6 s (5×5×5 k-mesh) and 14 s (11×11×11 k-mesh) on 4 vCPUs (Intel Xeon).", "PBEsol relaxation (6 atoms, 8×8×8 k-mesh, spin-polarised, 6 steps): 15 s on 4 vCPUs (Intel Xeon).", "PBEsol DFPT electron–phonon coupling with its ground state and Boltzmann resistivity (6 atoms, 432 k-points, 16-point q-mesh, 8,192-point fine k- and q-mesh, spin-polarised): 34 min on 16 vCPUs (Intel Xeon).", "Together these used 9.1 vCPU-hours."]}}